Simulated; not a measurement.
{"formula": "KTlO2", "space_group": "R-3m", "property": "point defect", "of": {"defect": "N on O's site"}, "method": {"name": "HSE06 supercell at one k-point, with the atoms held where r²SCAN left them after a search in PBEsol, and corrected for its size", "program": "VASP 6.6.1, with our DFT code for the band gap and the permittivities, and pydefect 0.10.1 for the correction"}, "notes": ["Charges from +3 to −1 were calculated, in a supercell of 64 atoms whose images lie 10.0 Å apart. There, at one mean-value k-point, away from Γ, VASP relaxed 18 defect structures with PBEsol, and then, with r²SCAN, the best at each charge that the defect held. A relaxation stops, often at its first step in the second functional, once it is predicted to gain under 4 meV more in the first or 8 meV in the second, and that gain is counted. One that runs out of steps may have up to 50 meV left. The size correction (after Kumagai and Oba) uses a static permittivity of 7.9 to 15.1 by axis.", "The remaining notes are on the crystal's structure and ground state.", "The gap in r²SCAN is typically 20 to 30% too narrow, by our tests."], "caution": "Some of these results are doubtful; see the notes after them.", "values": {"host_band_gap_eV": 2.08, "stable_charges": null, "transition_levels": [{"charges": "+3/+2", "above_valence_band_eV": 1.2, "below_conduction_band_eV": 0.88}, {"charges": "+2/0", "above_valence_band_eV": null, "below_conduction_band_eV": null}, {"charges": "0/-1", "above_valence_band_eV": 1.49, "below_conduction_band_eV": 0.59}]}, "structure": {"cell": {"a": 3.449, "c": 18.302}, "sites": [["K", "3a", 0, 0, 0], ["Tl", "3b", 0, 0, 0.5], ["O", "6c", 0, 0, 0.232]], "relaxed_in": "r²SCAN", "starting_structure": "a calculated one from the Materials Project"}, "ground_state": {"method": "r²SCAN", "program": "our DFT code", "energy_above_hull_meV_per_atom": 0, "magnetic_order": "none"}, "notes_on_the_results": {"notes": ["VASP then ran HSE06 on five of the defect's structures and on the perfect cell, with the atoms held. Those are the states that were stable in r²SCAN or might become so, and the hybrid hasn't tested any other charge. The valence-band top is the perfect cell's highest level, moved by r²SCAN's step from its k-point to the true top, and the gap of 2.1 eV is HSE06's by our DFT code. These values leave out spin–orbit coupling, which narrows the ground state's gap by 0.05 eV.", "The study in r²SCAN has these doubts. The closed shell at a charge of +1 came out unstable beside a stable open one, from whose structure it wasn't started. So a lower form or spin of it may have been missed, and its energy and levels aren't settled. The hybrid ran only on its structures, so a level beside a charge of +1 isn't settled here either.", "As the Fermi level rises through the gap, the defect's charge seems to go from +3 to +2, then 0, then −1. (+3/+2) lies 1.20 eV above the valence-band top and 0.88 eV below the conduction-band bottom. (+2/0) isn't settled, and came out 1.26 eV above the valence-band top and 0.81 eV below the conduction-band bottom. It takes more than one electron at once, but there the charge +1 lies 0.07 eV higher, so near that a negative U isn't shown. (0/−1) lies 1.49 eV above the valence-band top and 0.59 eV below the conduction-band bottom.", "Counting from the valence-band top, the study from r²SCAN's energies, in the same gap, has (+3/+2) at 1.06 eV; (+2/0) at 1.12 eV; (0/−1) at 1.52 eV. Not all of that study's levels are settled.", "At a charge of −1, it has 3 Tl at 2.25 Å and 3 K at 2.77 Å, where O had 3 Tl at 2.32 Å and 3 K at 2.72 Å. At a charge of 0, with one unpaired electron and 68% of the atoms' spin on one N, it has 3 Tl at 2.31 Å and 3 K at 2.80 Å, where O had 3 Tl at 2.32 Å and 3 K at 2.72 Å. At a charge of +2, with one unpaired electron and 62% of the atoms' spin on one O and one N, it has 1 O at 1.27 Å and 2 Tl at 2.33 Å, where O had 3 Tl at 2.32 Å and 3 K at 2.72 Å (of which 3 K are now 3.95 to 5.31 Å away and 1 Tl is now 4.25 Å away), and lies 2.9 Å off the site, and one O atom has moved 0.9 Å away from the defect's site. At a charge of +3, with two unpaired electrons and 67% of the atoms' spin on one N and one O, it has 1 O at 1.24 Å and 2 Tl at 2.35 Å, where O had 3 Tl at 2.32 Å and 3 K at 2.72 Å (of which 3 K are now 4.01 to 5.22 Å away and 1 Tl is now 4.09 Å away), and lies 2.8 Å off the site, and one O atom has moved 0.9 Å away from the defect's site.", "At a charge of +3, HSE06 leaves a force of 0.8 eV/Å, net of any in the perfect cell, on an atom, so that state might gain up to some tenths of an eV by relaxing.", "No charge more positive than +3 was calculated, though it may reach one, so a level may be missing. Each charge's spin was chosen at a k-point that splits degenerate levels, and in PBEsol unless another came close there, so a higher one may be the true one. At a charge of +2 and +3 it has moved so far that it is really an interstitial beside a vacancy. Only the nearest neighbours are listed, so longer bonds may be left out."], "on_the_method": {"known_error": "Only two deep acceptors' levels were checked, which were 0.06 and 0.13 eV deeper than measured."}}, "run_times": {"this_property": ["Our DFT code, r²SCAN single point (4 atoms, 196 k-points): 5 s on 4 vCPUs (AMD EPYC).", "Our DFT code, HSE06 single point (4 atoms, 256 k-points): 10 s on 16 vCPUs (AMD EPYC).", "Our DFT code, r²SCAN single point with band energies (4 atoms, 432 k-points, bands at 4 k-points): 5 s on 4 vCPUs (AMD EPYC).", "Our DFT code, r²SCAN DFPT Γ-point phonons, permittivity and Born charges with their ground state (4 atoms, 432 k-points, further k-points of its own for the field's response): 13 s on 16 vCPUs (AMD EPYC).", "pydefect, finite-size charge corrections, 24 runs: 2 to 3 s each on 4 vCPUs, summing to 49 s.", "Its runs, timed or not, include those on the perfect crystal, and the semilocal search for the defect's structures."]}}